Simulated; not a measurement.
{"formula": "SrSiO3", "space_group": "P2_1/c", "property": "point defect", "of": {"defect": "Li on Sr's site", "site": ["Sr", "4e", 0.2151, 0.0994, 0.1256]}, "method": {"name": "HSE06 supercell at one k-point, with the atoms held where r²SCAN left them after a search in PBEsol, and corrected for its size", "program": "VASP 6.6.1, with our DFT code for the band gap and the permittivities, and pydefect 0.10.1 for the correction", "known_error": "Only two deep acceptors' levels were checked, which were 0.06 and 0.13 eV deeper than measured; it binds localised holes less deeply than our study in r²SCAN, by up to 2 eV in the widest gaps."}, "notes": ["This Li has no valence electron left to give once the defect's charge is −1, so at +1 the further holes are on the host's atoms. Only the nearest neighbours are listed, so longer bonds may be left out.", "The remaining notes are on the crystal's structure and ground state.", "The measured crystal that matches it was made under high pressure, and may be only metastable at normal pressure.", "A real form can lie above another if it is made at high pressure or temperature. DFT can also misrank two forms, as r²SCAN puts rutile above anatase, and hcp Co above bcc.", "The gap in r²SCAN is typically 20 to 30% too narrow, by our tests."], "caution": "Some of these results are doubtful; see the notes after them.", "structure": {"cell": {"a": 7.476, "b": 6.079, "c": 13.487, "beta": 117}, "sites": [["Sr", "4e", 0.2151, 0.0994, 0.1256], ["Sr", "4e", 0.2565, 0.5907, 0.3404], ["Si", "4e", 0.1586, 0.0881, 0.4081], ["Si", "4e", 0.4505, 0.6498, 0.1183], ["O", "4e", 0.0122, 0.6163, 0.8529], ["O", "4e", 0.0564, 0.176, 0.8997], ["O", "4e", 0.3072, 0.0898, 0.3441], ["O", "4e", 0.318, 0.0596, 0.5422], ["O", "4e", 0.3979, 0.629, 0.5471], ["O", "4e", 0.4333, 0.6737, 0.2312]], "relaxed_in": "r²SCAN", "starting_structure": "a measured one from the Crystallography Open Database"}, "values": {"host_band_gap_eV": 6.51, "stable_charges": [1, 0, -1], "further_charges_may_be_stable": true, "transition_levels": [{"charges": "+1/0", "above_valence_band_eV": 0.5, "below_conduction_band_eV": 6.01}, {"charges": "0/-1", "above_valence_band_eV": 0.83, "below_conduction_band_eV": 5.68}]}, "ground_state": {"method": "r²SCAN", "program": "our DFT code", "energy_above_hull_meV_per_atom": 26, "magnetic_order": "none"}, "notes_on_the_results": {"notes": ["Charges from +1 to −1 were calculated, in a supercell of 80 atoms whose images lie 9.6 Å apart. There, at one mean-value k-point, away from Γ, VASP relaxed ten defect structures with PBEsol, and then, with r²SCAN, the best at each charge that the defect held. A relaxation stops, often at its first step in the second functional, once it is predicted to gain under 4 meV more in the first or 8 meV in the second, and that gain is counted. One that runs out of steps may have up to 50 meV left. The size correction (after Kumagai and Oba) uses a static permittivity of 7.5 to 10.2 by axis. Of two sites it is on the one that is lowest at a charge of −1, by 0.16 eV in PBEsol. Its other charges were started only there, and on another site its levels may differ.", "VASP then ran HSE06 on three of the defect's structures and on the perfect cell, with the atoms held. Those are the states that were stable in r²SCAN or might become so, and the hybrid hasn't tested any other charge. The valence-band top is the perfect cell's highest level, moved by r²SCAN's step from its k-point to the true top, and the gap of 6.5 eV is HSE06's by our DFT code.", "As the Fermi level rises through the gap, the defect's charge goes from +1 to 0, then −1. (+1/0) lies 0.50 eV above the valence-band top and 6.01 eV below the conduction-band bottom. (0/−1) lies 0.83 eV above the valence-band top and 5.68 eV below the conduction-band bottom.", "Counting from the valence-band top, the study from r²SCAN's energies, in the same gap, has (0/−1) at 1.59 eV. That study's energy at a charge of 0 isn't plain r²SCAN's, whose self-interaction tends to spread a carrier. The trapped hole's energy is taken from its orbital, as calculated in the same structure without that carrier.", "At a charge of −1, it has 3 O at 1.90 to 2.05 Å, where Sr had 8 O at 2.50 to 3.05 Å (of which 5 O are now 3.07 to 3.34 Å away), and lies 0.7 Å off the site. At a charge of 0, with one unpaired electron and 89% of the atoms' spin on two O, it has 5 O at 1.88 to 3.10 Å, where Sr had 8 O at 2.50 to 3.05 Å (of which 3 O are now 3.17 to 3.41 Å away), and lies 0.7 Å off the site. At a charge of +1, it has 3 O at 1.92 to 2.00 Å, where Sr had 8 O at 2.50 to 3.05 Å (of which 5 O are now 2.95 to 3.73 Å away), and lies 0.8 Å off the site, and one O atom has moved 1.2 Å off its site, and two O have formed a bond of 1.53 Å.", "With self-interaction taken out, the study in r²SCAN traps a hole 1.59 eV from the valence-band top, at a charge of 0. Methods can differ by half an eV or more on such a carrier, even on one structure.", "No starting structure put a second hole into the first one's distortion, so a state with two may lie lower than any here, which would deepen its level or add one.", "In the study in r²SCAN, the last hole at a charge of +1 is bound hardly more deeply, if at all, than one that traps itself in the perfect crystal, which gains 1.01 eV with its self-interaction avoided. So it may belong or pass to the host, and that charge may not be stable. HSE06 often makes so wide a gap too narrow, by a few tenths of an eV or, in the widest, by over 2 eV, so levels may lie further from one edge or both than is given, and one just inside the true gap may be missed.", "The remaining notes are on the crystal's structure and ground state.", "The crystal lies 26 meV per atom above another structure of this formula, a measured one (COD 2006166) in space group C2/c."]}, "run_times": {"this_property": ["Our DFT code, r²SCAN single point (40 atoms, 18 k-points): 12 s on 4 vCPUs (AMD EPYC 9R45).", "Our DFT code, HSE06 single point with band energies (40 atoms, 12 k-points, bands at 1 k-point): 93 s on 16 vCPUs (Intel Xeon).", "Our DFT code, r²SCAN single point with band energies (40 atoms, 36 k-points, bands at 4 k-points): 27 s on 4 vCPUs (Intel Xeon 6975P-C).", "Our DFT code, r²SCAN DFPT Γ-point phonons, permittivity and Born charges with their ground state (40 atoms, 18 k-points, further k-points of its own for the field's response): 2.2 min on 16 vCPUs (AMD EPYC).", "pydefect, finite-size charge corrections, 22 runs: 2 to 4 s each on 4 vCPUs, summing to 54 s.", "Its runs, timed or not, include those on the perfect crystal, and the semilocal search for the defect's structures."]}}